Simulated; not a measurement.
{"formula": "Y3Rh3Ga8", "space_group": "Immm", "property": "vacancy", "of": {"defect": "Y vacancy", "site": ["Y", "2a", 0, 0, 0], "charge": 0}, "method": {"name": "r²SCAN supercell, relaxed in a fixed cell", "program": "dft", "known_error": "In 25 pure metals the vacancy's energy was 0.3 eV from the measured one on average and up to 1.1 eV off; no alloy or metallic compound was checked, and of magnetic compounds only two oxides, whose O vacancies were 0.3 and 0.9 eV too high."}, "notes": ["It is in a supercell of 56 atoms that repeats every 10.0 Å.", "In the compound the chemical potential of Y is at most its element's, and wherever it is lower, the vacancy costs less by as much.", "An element's sites are numbered in the order in which the structure lists them."], "structure": {"cell": {"a": 4.171, "b": 9.724, "c": 12.303}, "sites": [["Y", "2a", 0, 0, 0], ["Y", "4i", 0, 0, 0.3285], ["Rh", "2d", 0.5, 0, 0.5], ["Rh", "4h", 0, 0.2236, 0.5], ["Ga", "8l", 0, 0.2832, 0.122], ["Ga", "8l", 0, 0.3688, 0.3297]], "relaxed_in": "r²SCAN", "starting_structure": "a calculated one from the Materials Project"}, "values": {"formation_energy_with_its_atom_put_in_its_element_eV": 3.74, "the_same_with_no_atom_moved_eV": 3.91, "element_as": "hcp Y (space group P6_3/mmc, ferromagnetic in r²SCAN, unlike the real metal; the moments lower that metal by about 40 meV per Y atom)", "change_of_net_moment_muB": 0.0}, "ground_state": {"method": "r²SCAN", "program": "dft", "energy_above_hull_meV_per_atom": 43, "magnetic_order": "none"}, "notes_on_the_results": {"notes": ["Of the sites that DFT relaxed, the cheapest is Y1. The energy with no atom moved is rough, since it adds the gain by relaxing as found on the relaxation's coarser k-points.", "Relaxing moves the nearest atoms: 12 Ga by 0.04 Å inwards on average; 4 Rh by 0.07 Å outwards.", "The final run's finer k-points raised the vacancy's energy by 0.10 eV, which is included. A learned potential (PET-OMat) gave DFT its first guesses, and found no other low minimum by pushing the atoms around this vacancy. Also relaxed: Y2, 0.24 eV higher (its largest move is Ga's 0.15 Å). That comparison is only on the relaxation's coarser k-points."]}, "run_times": {"this_property": ["The learned potential PET-OMat, relaxations of a supercell with a vacancy (55 atoms, 2 defect positions): 36 s on 16 vCPUs (Intel Xeon).", "r²SCAN relaxation in a fixed cell, 3 runs (18 k-points, 4 steps): from 19 s (56 atoms) to 42 s (55 atoms) on 16 vCPUs (Intel Xeon), summing to 81 s.", "r²SCAN single point, 8 runs: from 16 s (14 atoms, 576 k-points) to 88 s (55 atoms, 18 k-points, spin-polarised) on 16 vCPUs (Intel Xeon), summing to 5.9 min.", "r²SCAN single point (14 atoms, 72 k-points): 22 s on 4 vCPUs (Intel Xeon).", "Together these used 2.1 vCPU-hours.", "Its runs, timed or not, include those on the perfect crystal, but not any shared ones behind its element's energy."]}}